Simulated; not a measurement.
{"film": "amorphous In–Zn oxide (In:Zn = 5:1)", "defect": "one or two trapped holes", "series": "Trapped holes in amorphous In–Zn oxide (In:Zn = 5:1), from site to site", "method": "Plane-wave PAW DFT in our DFT code, at the one k-point (¼, ¼, ¼) and at the film's own fixed lattice. r²SCAN found the structures, with the middle of a smooth cutoff at 330 eV in the searches and then at 540 eV. HSE06, DD-PBE0 and HISS are single points at those structures, at 510 eV. DD-PBE0 has 1/ε∞ = 0.244 of exact exchange, by the film's calculated ε∞, and HISS is a double range-separated hybrid. An even number of electrons was relaxed without spin, and then tested for a lower magnetic state in r²SCAN, but not in the hybrids. \"HSE06, relaxed\" is no single point, but has each structure converged again in HSE06. At each charge DFT relaxed starting structures about the site. Where a first round of those gave a form of the wanted sort, with an even number of electrons, a learned potential proposed more. The lowest form of that sort was taken, which needn't be the lowest in the cell. Where hops were searched, it then settled, step by step, into any lower minimum that it reaches with its charge kept, either over less than 0.2 eV or, if that minimum is no hop away, by a way no higher than its lowest hop. The film wasn't annealed about it. No atom comes or goes, and charge 0 is the perfect film. At +2 two O are bonded, as a peroxide. The first starts lay within about 3.5 Å of the chosen O, and were followed wherever they relaxed to. At +1 one hole is trapped, within 4.2 Å of the chosen O, and may lie on other atoms. A single hole counts as trapped if two atoms have at least 0.45 of its spin in r²SCAN, by Hirshfeld's moments. r²SCAN tends to spread a hole, and to distort the film too little about it. It may find none where a hybrid would, and the hybrids' single points may bind one too weakly. That, or a missed form, would make the correlation energy U too low. So a hole was also relaxed in HSE06 directly, with the metals pushed back from one O near the defect, and the spin set there. It began from r²SCAN's lowest minimum, or from the form with no hole, and r²SCAN's starts may include its result. In \"HSE06, relaxed\", levels and comparisons between sites take the lower of the two forms, unless that hole went over 4.2 Å away. Where it's over 0.1 eV the lower, those comparisons leave out the other methods' values that involve this charge, as a film's means always do. They leave out those values in every method where HSE06's hole didn't stay at the defect, and r²SCAN's lies over 0.2 eV above one that spread or went elsewhere. A formation energy has the Fermi level at the same method's conduction edge and has Kumagai and Oba's correction for a charge's images. A level (q/q′) is the Fermi level at which those charges' lowest forms tie. Unless they say otherwise, levels are counted from the same method's conduction edge in the perfect cell, with its atoms at rest, so a positive one is in the band. The valence edge is that cell's highest filled level, and a level under it means that the holes would rather be in the band. Two charges' forms may lie at different places, and what is calculated from both then includes the energy of that move. The edges are from a 2×2×2 mesh through Γ. Electrons that spread over more than a quarter of the atoms are the band's, and give no value. Atoms' charges and spins, lengths and harmonic wavenumbers are r²SCAN's, the last with all but the defect's own atoms held. A free energy adds the ideal gases, those atoms' modes and an O₂'s spin states, less the chosen O's three modes for each O of the film that those atoms include or replace, and no other change in the film's vibrations or edges. To see whether the glass itself had relaxed, each of r²SCAN's forms was undone and relaxed, which can miss a gain. A form one hop away wasn't, and may include one. It's the end of a hop that was recorded, and others may end lower. In, Ga and Zn count as bonded to O, F or N within 2.65, 2.35 and 2.5 Å, and to Cl within 0.35 more. Two anions are bonded within 2.1 Å, or 2.3 with Cl. A metal's count of O leaves out an added O₂. Its bond to O is broken or made if it passes that length by 0.15 Å on both sides. Coordinates are in Å from the middle of the defect's anions, or from the O that has most of a lone hole, as are a form's distances to the chosen site and to other forms. The film's change leaves out any atom that is added or taken out, with its bonds.", "film's_making": "The film is modelled by 7 cubic, periodic and stoichiometric cells of 174 atoms, with no surface and no hydrogen of their own. A learned potential cooled each from a melt, at 30 K/ps from 1,900 to 700 K, at no pressure. Most compositions were cooled more slowly, but those like this one then tend to crystallise. 1 more of this film's cells was dropped for beginning to crystallise. r²SCAN relaxed the cells to zero pressure, though a cube keeps a shear stress of about 1 GPa, and aged them: it put a vacancy (neutral, and +2) or a proton at each O, or a hydride beside each metal atom, relaxed, undid that and relaxed again, and kept any form that was over 0.04 eV lower with no O–O or metal–metal bond. A wider search can still find lower ones. A sputtered or ALD film isn't made so, and its structure may differ.", "known_errors": "At 30 sites of ten such defects in three compositions, r²SCAN's search was repeated with up to twice the starts and other random shakes. Of their 55 forms, 51 kept their energy within 0.05 eV. The other four differed by 0.3 to 0.5 eV (20 to 35% of r²SCAN's mean gap), two each way, so a search can miss a lower form. In cells four times as large, relaxed again in r²SCAN at the lower cutoff and with no new search, 55 formation energies moved by 0.13 eV, and 39 levels by 0.12 (root mean squares; both about 9% of that gap). Those of charged added O, of two holes and of two trapped electrons moved by up to 0.5. One lone hole spread further there. At the same structures, 16 r²SCAN levels differed in VASP by 0.04 eV, and 47 formation energies by 0.08 (root mean squares; 3 and 6% of that gap). From each method's conduction edge, 27 two-electron levels of added O, and of N, F or Cl in an O's place, lay on average 0.60 eV higher in r²SCAN than in the RPA with G₀W₀'s edge, and 0.42 higher in HSE06 (20 and 14% of G₀W₀'s gap). DD-PBE0's and HISS's differed from the RPA's by 2 and 4% of it (root mean squares).", "lab_check": "No energy or level of this defect in an amorphous film was compared with a measurement, so those and their trends with composition are unchecked. We found no sound measured energy of a peroxide of In, Ga or Zn. In crystals, the enthalpies of making Li₂O₂, SrO₂ and BaO₂ from their metals' oxides and O₂ were compared with measured ones, at 298 K and with r²SCAN's harmonic modes. HSE06's were too high by 0.29 eV for each added O (a root mean square; 49% of their size), which misses our bar of 0.2 eV, DD-PBE0's by 49%, HISS's by 41% and r²SCAN's by 27%. HSE06's changes between metals were off by 17% of the measured changes, within our bar of 50%. In crystalline β-Ga₂O₃ a spin resonance is put down to a hole that traps itself on one O, though that is disputed. r²SCAN's search found none there, which is a miss. HSE06's direct relaxation was added after that, and so doesn't count, but traps one, with its level 0.14 eV (3% of the gap) over the valence edge. HSE06's gap of amorphous InGaZnO₄ is 21% under measured ones, and DD-PBE0's and HISS's are 8 to 9% over.", "cell": {"atoms": "In60 Zn12 O102", "side_Å": 13.24, "film's_density_g/cm³": 6.63}, "site": "cell 5, site 169, an O that was chosen for having the largest share of its cell's highest filled level in r²SCAN", "that_O_in_the_perfect_film": {"its_metals_(and_how_many_O_each_has)": "Zn at 1.97 Å (5 O), Zn at 1.98 Å (5 O), In at 2.18 Å (6 O), Zn at 2.19 Å (5 O), In at 2.61 Å (6 O)", "Bader_charge_e": -1.31, "electron's_potential_energy_over_the_mean_at_O_eV": 0.27, "atoms_within_3.5_Å_of_it_xyz": "O 0.00 0.00 0.00; Zn -0.02 -0.85 1.78; Zn -0.45 -1.66 -0.96; In -2.03 0.74 -0.27; Zn 1.07 1.64 0.98; In 1.68 0.37 -1.96; O -0.67 2.53 0.39; O 2.67 0.95 -0.19; O 0.18 -0.80 -2.77; O -0.90 -2.66 0.75; O -2.34 -1.02 -1.41; O 1.90 -1.45 1.79; O 0.68 0.91 2.82; O -1.92 1.62 -2.22; O -2.80 1.06 1.64"}, "cell's_gap_eV": {"r²SCAN": 0.74, "HSE06": 1.79, "DD-PBE0": 2.41, "HISS": 2.68, "HSE06, relaxed": 1.85}, "calculated_static_permittivity_in_the_correction": 15.4, "charges": [{"charge": "+2", "starting_structures": "48, of which 1 shared their charge with a band, or had no bond to hold it", "it_is": "a peroxide ion", "bonds": ["O–O at 1.515 Å"], "its_anions": [{"atom": "O", "its_metals_(and_how_many_O_each_has)": "Zn at 2.12 Å (4 O), In at 2.29 Å (5 O)", "Bader_charge_e": -0.69}, {"atom": "O", "its_metals_(and_how_many_O_each_has)": "Zn at 2.06 Å (5 O), In at 2.17 Å (5 O), Zn at 2.49 Å (5 O)", "Bader_charge_e": -0.75}], "from_the_chosen_site_Å": 1.38, "film's_change": {"furthest_move": "O by 0.78 Å", "move_over_0.5_Å": "2 O, 1 In and 1 Zn", "bonds_broken": "2 In–O", "bonds_made": "1 In–O"}, "atoms_within_3.5_Å_xyz": "O 0.09 0.74 0.12; O -0.09 -0.74 -0.12; Zn 2.01 0.35 0.93; In -2.16 -0.74 -0.76; Zn 0.39 -2.02 1.42; In -1.19 1.34 1.93; O 1.15 -0.37 2.49; O -2.56 0.04 1.12; O -1.63 0.30 -2.55; In -0.21 1.81 -2.50; O 3.06 -0.26 -0.64; Zn -0.09 -2.86 -1.42; O 1.80 1.29 -2.55; In 2.22 -0.79 -2.54", "its_own_atoms'_wavenumbers_cm⁻¹": [790, 449, 357, 319, 259, 207], "formation_energy_eV": {"r²SCAN": 1.69, "HSE06": 1.84, "DD-PBE0": 2.41, "HISS": 2.6, "HSE06, relaxed": 1.91}, "of_which_the_images'_correction_in_r²SCAN_eV": 0.36}, {"charge": "+1", "starting_structures": "11, of which 6 spread the hole over many atoms", "atoms_with_at_least_0.1_of_the_hole's_spin": [{"atom": "O", "its_metals_(and_how_many_O_each_has)": "Zn at 1.96 Å (5 O), Zn at 1.97 Å (5 O), In at 2.19 Å (6 O), Zn at 2.21 Å (5 O)", "Bader_charge_e": -1.15, "spin": 0.27}, {"atom": "O", "its_metals_(and_how_many_O_each_has)": "Zn at 2.03 Å (5 O), In at 2.20 Å (5 O), In at 2.33 Å (5 O), In at 2.42 Å (6 O)", "Bader_charge_e": -1.19, "spin": 0.2, "from_the_first_Å": 2.52}, {"atom": "O", "its_metals_(and_how_many_O_each_has)": "Zn at 1.97 Å (5 O), In at 2.20 Å (6 O), In at 2.23 Å (5 O), Zn at 2.28 Å (5 O)", "Bader_charge_e": -1.22, "spin": 0.17, "from_the_first_Å": 2.79}, {"atom": "Zn", "Bader_charge_e": 1.37, "spin": 0.1, "from_the_first_Å": 1.97}], "from_the_chosen_site_Å": 0.17, "film's_change": {"furthest_move": "O by 0.17 Å"}, "atoms_within_3.5_Å_xyz": "O 0.00 0.00 0.00; Zn 0.10 -0.84 1.77; Zn -0.27 -1.66 -1.02; In -2.05 0.68 -0.37; Zn 1.23 1.60 0.89; O -0.52 2.44 0.29; O -0.74 -2.62 0.62; O 0.32 -0.82 -2.74; O -2.21 -1.09 -1.51; In 1.92 0.38 -2.17; O 2.76 0.92 -0.30; O 0.82 0.89 2.72; O 2.01 -1.47 1.69; O -2.66 0.98 1.59; O -1.81 1.56 -2.30", "formation_energy_eV": {"r²SCAN": 0.78, "HSE06": 1.37, "DD-PBE0": 1.67, "HISS": 2.0, "HSE06, relaxed": 1.2}, "of_which_the_images'_correction_in_r²SCAN_eV": 0.09, "the_hole_as_it_relaxed_in_HSE06_directly,_with_that_method's_lengths_and_spins": {"atoms_with_at_least_0.1_of_the_hole's_spin": [{"atom": "O", "its_metals_(and_how_many_O_each_has)": "Zn at 2.07 Å (5 O), In at 2.22 Å (5 O), In at 2.53 Å (6 O), In at 2.63 Å (5 O)", "spin": 0.64}, {"atom": "O", "its_metals_(and_how_many_O_each_has)": "Zn at 1.97 Å (5 O), Zn at 2.07 Å (5 O), In at 2.15 Å (6 O), Zn at 2.21 Å (5 O)", "spin": 0.27, "from_the_first_Å": 2.3}], "from_the_chosen_site_Å": 2.56, "from_the_other_charges'_forms_Å": {"+2": 1.2}, "film's_change": {"furthest_move": "O by 0.35 Å", "bonds_made": "1 In–O"}, "formation_energy_eV": {"HSE06, relaxed": 1.2}}}], "between_the_charges'_forms_in_r²SCAN_Å": {"+2 and +1": 1.3}, "levels_from_the_conduction_edge_eV": {"(+2/0)": {"r²SCAN": -0.85, "HSE06": -0.92, "DD-PBE0": -1.2, "HISS": -1.3, "HSE06, relaxed": -0.96}, "(+2/+1)": {"r²SCAN": -0.91, "HSE06": -0.47, "DD-PBE0": -0.74, "HISS": -0.6, "HSE06, relaxed": -0.71}, "(+1/0)": {"r²SCAN": -0.78, "HSE06": -1.37, "DD-PBE0": -1.67, "HISS": -2.0, "HSE06, relaxed": -1.2}}, "those_levels_over_the_valence_edge_eV": {"(+2/0)": {"r²SCAN": -0.1, "HSE06": 0.86, "DD-PBE0": 1.21, "HISS": 1.38, "HSE06, relaxed": 0.9}, "(+2/+1)": {"r²SCAN": -0.17, "HSE06": 1.32, "DD-PBE0": 1.67, "HISS": 2.08, "HSE06, relaxed": 1.14}, "(+1/0)": {"r²SCAN": -0.04, "HSE06": 0.41, "DD-PBE0": 0.75, "HISS": 0.68, "HSE06, relaxed": 0.65}}, "correlation_energy_U,_the_second_electron's_level_less_the_first's_eV": {"r²SCAN": 0.13, "HSE06": -0.91, "DD-PBE0": -0.93, "HISS": -1.4, "HSE06, relaxed": -0.5}, "notes": ["In r²SCAN the level (+2/0) is under the valence edge, so that charge's holes would rather be in the band.", "In r²SCAN the level (+2/+1) is under the valence edge, so that charge's holes would rather be in the band.", "In r²SCAN the level (+1/0) is under the valence edge, so that charge's holes would rather be in the band."], "note_on_the_runs": "A run of rough relaxations has up to four, with the time of all and the steps of the longest.", "run_times": ["rough r²SCAN relaxations of a search, in our DFT code, 32 runs (174 atoms): 97 to 1,755 s each on 4 vCPUs (AMD EPYC, Intel Xeon).", "relaxations with a learned potential, and not DFT (174 atoms): 9 s on one shared H100.", "r²SCAN relaxation and single point, in our DFT code, 3 runs (174 atoms): 247 to 622 s each on 8 vCPUs (AMD EPYC, Intel Xeon).", "single points in HSE06, DD-PBE0, HISS, with the search for lower states, in our DFT code, 2 runs (174 atoms): 42 to 197 s each on one H100.", "HSE06 relaxation and single point, in our DFT code, 3 runs (174 atoms): 24 to 92 s each on one H100.", "r²SCAN force constants by finite differences, in our DFT code, 2 runs (174 atoms): 346 to 402 s each on 8 vCPUs (AMD EPYC, Intel Xeon).", "rough r²SCAN relaxations of a search, in our DFT code (174 atoms): 108 s on 8 vCPUs (AMD EPYC).", "single points in HSE06, DD-PBE0, HISS, with the search for lower states, in our DFT code (174 atoms): 54 s on one H200.", "HSE06 relaxation and single point, in our DFT code (174 atoms): 20 s on one H200.", "single points in r²SCAN, HSE06, DD-PBE0, HISS, with the search for lower states, in our DFT code (174 atoms): 153 s on one H200.", "single points in HSE06, with the search for lower states, in our DFT code (174 atoms): 43 s on one H200."]}